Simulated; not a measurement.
{"formula": "YbS2", "space_group": "P-1", "property": "phonon spectrum", "method": {"name": "harmonic phonons by finite displacements in r²SCAN", "program": "The DFT code for the forces and phonopy 4.13 for the interpolation, with our own scripts for the force constants and sums", "known_error": "Our tests against measurement had no spectrum whose electrons changed their state."}, "notes": ["Wavevectors q are in the reciprocal axes of the conventional cell.", "The values leave out spin–orbit coupling.", "The remaining notes are on the crystal's structure and ground state.", "r²SCAN binds trivalent Yb too weakly, by about 0.6 eV for each Yb atom beyond its usual error, and divalent YbCl₂ by 0.4, in our tests against measurement. It also puts Yb's filled 4f levels too high, which narrows the gap of a compound of divalent Yb or closes it.", "r²SCAN can give a metal moments that are too large, or that the real one lacks, and can choose the wrong order."], "caution": "Some of these results are doubtful; see the notes after them.", "values": {"has_imaginary_modes": null, "highest_frequency_cm-1": null, "mean_frequency_cm-1": null, "zero_point_energy_meV_per_atom": null, "vibrational_entropy_J_per_K_mol_atoms": null, "isochoric_heat_capacity_J_per_K_mol_atoms": null}, "structure": {"cell": {"a": 7.78, "b": 8.106, "c": 9.097, "alpha": 70.22, "beta": 85.54, "gamma": 70.67}, "sites": [["Yb", "2i", 0.0579, 0.4777, 0.2841], ["Yb", "2i", 0.0689, 0.9612, 0.7816], ["Yb", "2i", 0.4367, 0.777, 0.4744], ["Yb", "2i", 0.4408, 0.2869, 0.9663], ["S", "2i", 0.1081, 0.5633, 0.9551], ["S", "2i", 0.1247, 0.0893, 0.4384], ["S", "2i", 0.2439, 0.0136, 0.0098], ["S", "2i", 0.2451, 0.5133, 0.5105], ["S", "2i", 0.2511, 0.7404, 0.2432], ["S", "2i", 0.2608, 0.2302, 0.7431], ["S", "2i", 0.3627, 0.1684, 0.3161], ["S", "2i", 0.3885, 0.6735, 0.7995]], "relaxed_in": "r²SCAN", "starting_structure": "a calculated one from the Materials Project"}, "ground_state": {"method": "r²SCAN", "program": "dft", "energy_above_hull_meV_per_atom": 92, "magnetic_order": "ferromagnetic"}, "notes_on_the_results": {"notes": ["The spectrum isn't settled, since shifts of the atoms by about 0.003 Å changed the energy or the moments by more than harmonic forces allow.", "So the following numbers, which the forces give all the same, don't count as values. They may be far off, and show neither that the crystal is stable nor that it would distort. They were found by frozen waves at 8 distinct wavevectors, interpolated by phonopy from a superlattice that is at least 15 Å across. The lowest mode is 232i cm⁻¹ at q = (1/2, 0, 1/2).", "At Γ the optical modes are at 50, 51, 59, 59, 60, 61, 63, 66, 66, 71, 72, 77, 79, 79, 84, 84, 90, 90, 98, 98, 103, 106, 112, 125, 136, 137, 164, 170, 172, 178, 182, 185, 191, 191, 191, 193, 197, 200, 203, 208, 208, 212, 215, 218, 218, 220, 222, 226, 227, 229, 230, 232, 232, 235, 235, 240, 249, 250, 254, 257, 265, 268, 274, 275, 280, 285, 302, 310 and 340 cm⁻¹. The whole spectrum's top is 344 cm⁻¹.", "On the zone's boundary, where a wave doubles the cell, the lowest mode at each point is 232i cm⁻¹ at q = (1/2, 0, 1/2), 230i cm⁻¹ at q = (0, 0, 1/2), 230i cm⁻¹ at q = (1/2, 1/2, 0), 224i cm⁻¹ at q = (0, 1/2, 0), 29 cm⁻¹ at q = (0, 1/2, 1/2), 39 cm⁻¹ at q = (1/2, 0, 0) and 39 cm⁻¹ at q = (1/2, 1/2, 1/2).", "With every imaginary mode, which is 3.5% of all, taken as a real one of the same size, the sums over the zone give a mean frequency of 167 cm⁻¹, a zero-point energy of 31.0 meV per atom, and at 298 K an entropy of 35.2 and a heat capacity of 23.4 J/(K·mol of atoms). The lowest gap in the spectrum runs from 285 to 302 cm⁻¹.", "The remaining notes are on the crystal's structure and ground state.", "The crystal's relaxation began in space group C2/c with 6 atoms in the primitive cell, and didn't keep that symmetry.", "Another structure of this formula, one built by analogy with a form of LaS₂, in space group Pnma, lies 39 meV per atom below the crystal.", "With an open 4f shell on Yb, the crystal may really have a gap: in our tests r²SCAN left none in NaYbS₂, to which HSE06 gave 2.2 eV."]}, "run_times": {"this_property": ["r²SCAN single point, 6 runs (24 atoms, 96 k-points, spin-polarised): 7.3 to 19 min each on 16 vCPUs (AMD EPYC), summing to 91 min.", "r²SCAN single point, 322 runs (spin-polarised): from 7.7 min (24 atoms, 96 k-points) to 4.0 h (48 atoms, 48 k-points) on 32 vCPUs, summing to 461 h.", "r²SCAN single point, with its SCF unconverged, 574 runs (spin-polarised): from 9.8 min (24 atoms, 96 k-points) to 2.3 h (48 atoms, 48 k-points) on 16 vCPUs, summing to 622 h.", "phonopy, phonon spectrum and thermal properties from given force constants (24 atoms): 4 s on 4 vCPUs (AMD EPYC).", "Together these used 24739 vCPU-hours."]}}